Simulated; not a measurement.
{"formula": "Bi2Te3", "space_group": "Pnma", "property": "relaxed structure and formation energy", "method": {"name": "r²SCAN+rVV10", "program": "dft", "known_error": "On layered crystals in our tests, it missed measured formation enthalpies by 0.08 eV per atom and volumes by 1.9% on average. Its competing phases and elements may have used any of our builds. Put on one zero, their energies agreed within 0.13 meV per atom in nine of ten, but about one magnetic run in fifty ended in another state."}, "notes": ["A learned potential took the relaxation's first steps, and DFT finished it. No distortion of lower symmetry was looked for, except any that an order of spins or orbitals brings, so the crystal may be unstable against one.", "The values with spin–orbit coupling rest on a further run, with no atom moved. All the others leave it out. In our tests on four compounds of Pb, formation energies lay 0.12 eV per atom below measured enthalpies on average without the coupling, and 0.03 below with it.", "The hull is built from a list of measured and predicted phases of these elements, in the same method. Most of those were relaxed by a learned potential and then loosely by DFT, which in a few left the potential's cell as it was.", "Without spin–orbit coupling, which lowers free atoms of Tl, Pb, Bi and Po, the cohesive energy is too high.", "A label such as Bi1 counts that element's sites, in the structure's order.", "The formation energy is relative to rhombohedral Bi and trigonal Te.", "Its band edges weren't searched for again with spin–orbit coupling, so its gap with that may be too wide. Its two gaps alone don't show whether spin–orbit coupling has inverted the bands.", "Without spin–orbit coupling, the gap in r²SCAN+rVV10 of a compound of Pb, Bi or Po can be far wider than the real one, as it is in PbTe and Bi₂Te₃.", "With spin–orbit coupling a gap in r²SCAN+rVV10 is usually too narrow, unless the bands are inverted, so it needn't be nearer the real one than the gap without."], "caution": "Some of these results are doubtful; see the notes after them.", "structure": {"cell": {"a": 13.095, "b": 4.35, "c": 12.324}, "sites": [["Bi", "4c", 0.0192, 0.25, 0.1681], ["Bi", "4c", 0.3538, 0.25, 0.9572], ["Te", "4c", 0.0574, 0.25, 0.6391], ["Te", "4c", 0.2156, 0.25, 0.3006], ["Te", "4c", 0.3706, 0.25, 0.5469]], "relaxed_in": "r²SCAN+rVV10", "before_relaxation": {"source": "a guess, made by putting other elements into another crystal's structure, and relaxing or resizing it with learned potentials", "space_group": "Pnma", "cell": {"a": 13.812, "b": 4.382, "c": 12.258}, "sites": [["Bi", "4c", 0.0273, 0.25, 0.1654], ["Bi", "4c", 0.3611, 0.25, 0.959], ["Te", "4c", 0.0524, 0.25, 0.6417], ["Te", "4c", 0.2103, 0.25, 0.3045], ["Te", "4c", 0.3717, 0.25, 0.5415]]}}, "values": {"formation_energy_eV_per_atom": -0.22, "energy_above_hull_meV_per_atom": 48, "cohesive_energy_eV_per_atom": 2.74, "band_gap_eV": 0.71, "gap_is_direct": false, "least_direct_gap_eV": 0.78, "density_g_per_cm3": 7.58, "volume_Å3_per_atom": 35.1, "magnetic_order": "none", "formation_energy_with_spin_orbit_eV_per_atom": -0.144, "band_gap_with_spin_orbit_eV": 0.25, "least_direct_gap_with_spin_orbit_eV": 0.26, "dimensions_of_bonding": 2, "is_polar": false, "nearest_neighbours_Å": {"Bi–Te": 2.92}, "neighbours": {"Bi1": "6 Te at 3.01 to 3.37 Å [BiTe₆ octahedron, uneven bonds, angles 80 to 113°; 1 more Te at 3.99 Å]", "Bi2": "5 Te (1 at 2.92, 2 at 3.05 and 2 at 3.33 Å) [BiTe₅ square pyramid; 2 more Te at 3.82 Å]", "Te1": "5 Bi (1 at 2.92, 2 at 3.33 and 2 at 3.37 Å)", "Te2": "3 Bi at 3.05 Å", "Te3": "3 Bi (2 at 3.01 and 1 at 3.29 Å)"}, "lowest_mixture_of_other_formulas": [{"formula": "BiTe2", "space_group": "C2/m", "share_of_atoms": 0.514, "formation_energy_eV_per_atom": -0.176, "structure_is_by_analogy": true}, {"formula": "Bi8Te9", "space_group": "R-3m", "share_of_atoms": 0.486, "formation_energy_eV_per_atom": -0.239, "structure_is_from": "the Materials Project"}], "energy_above_that_mixture_meV_per_atom": -13}, "measured": ["Measured on Bi2Te3 (R-3m): band gap 0.15 eV (0 K).", "Measured on Bi2Te3 (rhombohedral tetradymite, R-3m): band gap 0.13 eV (earlier experiments).", "Measured on Bi2Te3 (rhombohedral tetradymite, R-3m): band gap 0.15 eV (spectroscopy).", "Measured on Bi2Te3 (R-3m): cohesive energy 2.34 eV per atom (heats of formation).", "Measured on Bi2Te3 (tetradymite, R-3m): density 7.73 g/cm³.", "Measured on Bi2Te3 (tetradymite, R-3m): density 7.7 g/cm³.", "Measured on Bi2Te3 (R-3m): density 7.73 g/cm³ (298 K).", "Measured on Bi2Te3 (trigonal, R-3m): formation enthalpy -79 kJ/mol.", "Measured on Bi2Te3 (R-3m): formation enthalpy -77.4 kJ/mol (298 K).", "Measured on Bi2Te3 (R-3m): formation enthalpy -0.1642 eV/atom (powder, 298 K, EMF of concentration cells).", "Measured on Bi2Te3 (R-3m): smallest direct gap 0.18 eV.", "Measured on Bi2Te3 (R-3m): volume 33.95 Å³/atom (diffraction).", "Measured on Bi2Te3 (R-3m): volume 33.87 Å³/atom (diffraction)."], "notes_on_the_results": {"notes": ["In a separate calculation of its elastic constants at 0 K, a strain lowered the structure's energy, so it came out mechanically unstable. These values are for it undistorted.", "Through its 6 Te, Bi1 shares edges with 7 Bi, and corners with 2 Bi (Bi–Te–Bi 176°). Through its 5 Te, Bi2 shares edges with 7 Bi, and corners with 2 Bi (Bi–Te–Bi 176°).", "The strongest bonds, judged by their lengths, form layers, and the shortest contact between those is Te–Te at 3.65 Å.", "The crystal lies 48 meV per atom above another structure of this formula, a measured one (COD 9012064) in space group R-3m. That structure has a formation energy of −0.268 eV per atom and 36.1 Å³ per atom, and is listed with 5 atoms in its primitive cell. On its own mesh of k-points, that structure's gap is 0.9 eV in r²SCAN+rVV10 (a full calculation, which looks between those k-points, may find it up to 1 eV narrower, or closed).", "No moments survive from a start with parallel spins.", "The band gap is indirect, from a point near k = (0, 0.13, 0) to a point near k = (0.38, 0.26, 0). At their nearest, the two edges' k-points lie 0.26 Å⁻¹ apart. The least direct gap lies at a point near k = (0, 0.13, 0). Here k is in the reciprocal axes of the conventional cell."]}, "run_times": {"relaxation_and_ground_state": ["The learned potential PET-MAD, first guess at the structure, which DFT may not use (20 atoms): 21 s on 4 vCPUs (AMD EPYC).", "r²SCAN+rVV10 single point, 2 runs (20 atoms): 18 s (12 k-points, spin-polarised) and 25 s (20 k-points) on 4 vCPUs.", "r²SCAN+rVV10 relaxation, 2 runs (20 atoms): 10 s (81 k-points, 2 steps) and 20 s (32 k-points, 8 steps) on 16 vCPUs (AMD EPYC).", "r²SCAN+rVV10 single point with band energies, 4 runs (20 atoms, 32 k-points): from 9 s (bands at 7 k-points) to 33 s (bands at 72 k-points) on 16 vCPUs, summing to 71 s.", "r²SCAN+rVV10+SOC single point with band energies (20 atoms, 20 k-points, bands at 15 k-points): 28 s on 16 vCPUs (AMD EPYC).", "Together these used 39 vCPU-minutes."]}}